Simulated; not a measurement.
{"formula": "Pd5Au5Zn2", "space_group": "C2/m", "property": "relaxed structure and formation energy", "method": {"name": "r²SCAN", "program": "dft", "known_error": "On alloys and other crystals with few anions or none in our tests, it missed measured formation enthalpies by 0.05 eV per atom and volumes by 1.5% on average. Its competing phases and elements may have used any of our builds. Put on one zero, their energies agreed within 0.13 meV per atom in nine of ten, but about one magnetic run in fifty ended in another state."}, "notes": ["A learned potential took the relaxation's first steps, and DFT finished it. No distortion of lower symmetry was looked for, except any that an order of spins or orbitals brings, so the crystal may be unstable against one.", "The values with spin–orbit coupling rest on a further run, with no atom moved. All the others leave it out.", "The hull is built from a list of measured and predicted phases of these elements, in the same method. Most of those were relaxed by a learned potential and then loosely by DFT, which in a few left the potential's cell as it was.", "In our tests the cohesive energies of 22 transition metals missed by 0.4 eV per atom on average, and a compound carries its elements' errors in proportion.", "The states at the Fermi level are averaged over about 0.1 eV.", "A label such as Pd1 counts that element's sites, in the structure's order.", "The formation energy is relative to fcc Pd (ferromagnetic in r²SCAN, unlike the real metal; the moments lower that metal by about 10 meV per Pd atom), fcc Au and hcp Zn.", "Our list of phases has no other structure of this formula, so none was compared."], "values": {"formation_energy_eV_per_atom": -0.259, "energy_above_hull_meV_per_atom": 38, "cohesive_energy_eV_per_atom": 3.64, "band_gap_eV": 0.0, "states_at_fermi_level_per_eV_per_atom": 0.3, "unenhanced_sommerfeld_coefficient_mJ_per_K2_per_mol_of_atoms": 0.71, "density_g_per_cm3": 14.52, "volume_Å3_per_atom": 15.71, "magnetic_order": "none", "formation_energy_with_spin_orbit_eV_per_atom": -0.266, "band_gap_with_spin_orbit_eV": 0.0, "states_at_fermi_level_with_spin_orbit_per_eV_per_atom": 0.31, "dimensions_of_bonding": 3, "is_polar": false, "nearest_neighbours_Å": {"Pd–Zn": 2.67, "Au–Zn": 2.73, "Pd–Au": 2.74, "Pd–Pd": 2.83}, "neighbours": {"Pd1": "4 Pd (2 at 2.83 and 2 at 2.85 Å) and 8 Au (4 at 2.84 and 4 at 2.88 Å) [cuboctahedron]", "Pd2": "2 Zn at 2.67 and 2.71 Å, 7 Au at 2.74 to 2.91 Å and 3 Pd (1 at 2.83 and 2 at 2.92 Å) [cuboctahedron]", "Pd3": "3 Zn (2 at 2.67 and 1 at 2.71 Å), 6 Au at 2.74 to 2.94 Å and 3 Pd (1 at 2.85 and 2 at 2.92 Å) [cuboctahedron]", "Au1": "6 Pd at 2.74 Å, 2 Au at 2.76 Å and 4 Zn at 2.81 Å [cuboctahedron]", "Au2": "8 Pd at 2.81 to 2.94 Å and 4 Au (1 at 2.82, 2 at 2.86 and 1 at 2.89 Å) [cuboctahedron]", "Au3": "3 Zn (2 at 2.73 and 1 at 2.75 Å), 3 Au (1 at 2.76, 1 at 2.82 and 1 at 2.89 Å) and 6 Pd (2 at 2.79, 2 at 2.84 and 2 at 2.91 Å) [cuboctahedron]", "Zn": "5 Pd (3 at 2.67 and 2 at 2.71 Å), 5 Au (2 at 2.73, 1 at 2.75 and 2 at 2.81 Å) and 2 Zn at 3.00 Å [cuboctahedron]"}, "lowest_mixture_of_other_formulas": [{"formula": "Pd2AuZn", "space_group": "P4/mmm", "share_of_atoms": 0.667, "formation_energy_eV_per_atom": -0.401, "structure_is_from": "Alexandria"}, {"formula": "PdAu3", "space_group": "I4/mmm", "share_of_atoms": 0.333, "formation_energy_eV_per_atom": -0.092, "structure_is_from": "the Materials Project"}], "energy_above_that_mixture_meV_per_atom": 38}, "structure": {"cell": {"a": 12.237, "b": 4.043, "c": 8.638, "beta": 118.09}, "sites": [["Pd", "2a", 0, 0, 0], ["Pd", "4i", 0.082, 0, 0.7436], ["Pd", "4i", 0.2513, 0, 0.2705], ["Au", "2d", 0, 0.5, 0.5], ["Au", "4i", 0.3331, 0, 0.0006], ["Au", "4i", 0.4088, 0, 0.7381], ["Zn", "4i", 0.1601, 0, 0.5022]], "relaxed_in": "r²SCAN", "before_relaxation": {"source": "a calculated one from the Alexandria database", "space_group": "C2/m", "cell": {"a": 12.318, "b": 4.07, "c": 8.764, "beta": 117.75}, "sites": [["Pd", "2a", 0, 0, 0], ["Pd", "4i", 0.0819, 0, 0.7442], ["Pd", "4i", 0.2513, 0, 0.2694], ["Au", "2d", 0, 0.5, 0.5], ["Au", "4i", 0.3329, 0, 0.0002], ["Au", "4i", 0.4097, 0, 0.7393], ["Zn", "4i", 0.1604, 0, 0.502]]}}, "notes_on_the_results": {"notes": ["No lower state came from starting with parallel spins."]}, "run_times": {"relaxation_and_ground_state": ["The learned potential PET-MAD, first guess at the structure, which DFT may not use (12 atoms): 13 s on 4 vCPUs (AMD EPYC).", "r²SCAN single point, 2 runs (12 atoms): 13 s (200 k-points, light settings) and 18 s (54 k-points, spin-polarised) on 4 vCPUs (Intel Xeon).", "r²SCAN single point, 3 runs (12 atoms): from 6 s to 12 s (both of those: 200 k-points, spin-polarised, light settings) on 16 vCPUs, summing to 28 s.", "r²SCAN relaxation (12 atoms, 216 k-points, 5 steps): 27 s on 16 vCPUs (Intel Xeon).", "r²SCAN single point with band energies (12 atoms, 240 k-points, bands at 314 k-points): 46 s on 16 vCPUs (Intel Xeon).", "r²SCAN single point with density of states (12 atoms, 108 k-points, 864-point k-mesh for the density of states): 21 s on 16 vCPUs (Intel Xeon).", "r²SCAN+SOC single point with density of states (12 atoms, 108 k-points, 864-point k-mesh for the density of states): 39 s on 16 vCPUs (AMD EPYC).", "Together these used 46 vCPU-minutes."]}}